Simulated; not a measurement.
{"material": "amorphous P₀.₈La₀.₂O₂.₃ on GaN", "family": "amorphous insulators on GaN and silicon carbide", "design": {"channel": "GaN", "host": "P", "guest": "La", "share": 0.2, "nitrogen": 0}, "what": "one cell of amorphous P₀.₈La₀.₂O₂.₃", "formula": "La6O69P24", "method": "Quenched from the melt with the learned potential PET-MAD, which also gave the vibrations, and relaxed with its cell in r²SCAN (our DFT code). The gap with vibrations is from one snapshot, so its difference from the gap at rest is noisy. A gap is at Γ. It passes over one filled level for every 20 anions, and up to as many empty ones that are spread over fewer than ten atoms. The optical permittivity is from r²SCAN in VASP.", "check_against_measurements": {"summary": "Barriers for holes were compared with 18 photoemission values from three groups, mostly of simple oxides on GaN. A change of insulator within one group's values was 0.63 eV off, against 1.03 eV for predicting no change, but among the metal oxides alone it was hardly better than predicting no change. Barriers for electrons failed the same check (1.6 eV off, no better than no change), and oxynitrides, the interface's own dipole and the other properties are unchecked.", "properties": {"barrier for holes": {"bar": "missed, with an error in a change of 0.63 eV, where 0.5 was allowed and predicting no change gives 1.03", "least_change_taken_as_resolved": "0.65 eV"}}, "failed": {"barrier for electrons": "an error in a change of 1.63 eV, against a bar of 0.50 and 1.60 for predicting no change"}}, "known_limit": "Against 12 measured cases on GaN and SiC, ten of this method's conduction edges were within about 0.8 eV, as often high as low. MgO's was about 3 eV too low, and that of an oxide of Al and Ti 1.5 eV too high. So a change in the barrier for electrons between insulators was no better than predicting none.", "caveats": ["By our own rule, a cell is partly crystallised if its cations' strongest Bragg peak is over half a perfect crystal's. Glassy ones have 0.15 to 0.4 of it, and some lie between.", "The hybrid's gaps of these glasses can miss those of real films by about 2 eV either way. Silica's is 9.9 eV against a measured 8.9 (Afanas'ev and Stesmans, 2000), and MgO's barriers on GaN are 2.3 eV for holes and 0.1 for electrons, against a measured 1.2 and 2.8 (Supardan and colleagues, 2019)."], "quench_ps": 13.8, "partly_crystallised": false, "density_g_cm3": 2.681, "optical_permittivity_zz": 2.235, "gap_ev": {"r2scan": 5.166, "hse06": 6.531, "dielectric_dependent_pbe0": 9.328, "dielectric_dependent_pbe0_with_vibrations": 9.005}, "cations": {"La": {"anions_around": 7.167, "median_bond_angstrom": 2.465}, "P": {"anions_around": 4.0, "median_bond_angstrom": 1.56}}, "largest_force_left_ev_angstrom": 0.382, "structure_from_learned_potential": {"lattice_angstrom": [[11.71, 0.0, 0.0], [0.0, 11.71, 0.0], [0.0, 0.0, 11.71]], "sites_fractional": [["La", 0.7976, 0.6494, 0.5136], ["O", 0.2906, 0.861, 0.6328], ["O", 0.1175, 0.191, 0.5207], ["O", 0.5862, 0.1203, 0.6606], ["P", 0.7858, 0.9347, 0.3693], ["P", 0.8967, 0.3263, 0.3361], ["P", 0.383, 0.7234, 0.3393], ["P", 0.5218, 0.9758, 0.9269], ["O", 0.7259, 0.249, 0.0667], ["O", 0.4344, 0.0134, 0.0063], ["O", 0.6966, 0.5747, 0.9987], ["P", 0.8988, 0.1331, 0.7295], ["O", 0.8185, 0.3532, 0.4325], ["O", 0.8769, 0.9868, 0.278], ["O", 0.3601, 0.6165, 0.2773], ["P", 0.7132, 0.3069, 0.176], ["P", 0.4696, 0.6184, 0.5585], ["O", 0.1144, 0.8039, 0.8115], ["La", 0.7732, 0.7785, 0.0295], ["O", 0.9286, 0.9932, 0.717], ["O", 0.5915, 0.8687, 0.9427], ["O", 0.0675, 0.0527, 0.3599], ["O", 0.2055, 0.0529, 0.6947], ["O", 0.3294, 0.3101, 0.4895], ["O", 0.467, 0.1696, 0.3974], ["La", 0.1949, 0.2583, 0.7136], ["O", 0.3129, 0.4632, 0.0366], ["O", 0.0652, 0.7608, 0.2968], ["P", 0.8445, 0.8908, 0.7328], ["P", 0.6047, 0.5047, 0.0496], ["La", 0.1995, 0.6878, 0.6569], ["O", 0.6479, 0.6988, 0.3686], ["O", 0.0937, 0.4753, 0.9897], ["O", 0.4188, 0.5044, 0.4986], ["P", 0.1627, 0.1109, 0.4354], ["P", 0.4121, 0.3872, 0.5706], ["O", 0.065, 0.4118, 0.6303], ["P", 0.6134, 0.7794, 0.2776], ["O", 0.0183, 0.364, 0.3366], ["O", 0.4025, 0.0354, 0.604], ["P", 0.4717, 0.0932, 0.7098], ["O", 0.5296, 0.3401, 0.5737], ["O", 0.2314, 0.0077, 0.4852], ["O", 0.0088, 0.1136, 0.1586], ["O", 0.6582, 0.2592, 0.2805], ["O", 0.3401, 0.4057, 0.6733], ["P", 0.0203, 0.789, 0.894], ["O", 0.6247, 0.0797, 0.915], ["O", 0.9243, 0.6084, 0.3636], ["O", 0.6403, 0.4298, 0.1517], ["O", 0.8206, 0.1354, 0.8445], ["O", 0.5232, 0.4385, 0.9578], ["P", 0.9653, 0.0895, 0.2712], ["O", 0.0069, 0.1887, 0.7618], ["O", 0.9708, 0.4769, 0.8105], ["P", 0.2776, 0.9852, 0.6155], ["P", 0.0636, 0.542, 0.8783], ["O", 0.8966, 0.8059, 0.8244], ["O", 0.3884, 0.6099, 0.8933], ["O", 0.3648, 0.3325, 0.2822], ["O", 0.3967, 0.185, 0.7558], ["O", 0.4819, 0.9855, 0.7941], ["O", 0.8988, 0.1859, 0.3375], ["O", 0.8383, 0.3576, 0.2172], ["O", 0.1784, 0.6237, 0.43], ["O", 0.7448, 0.0268, 0.4456], ["P", 0.1491, 0.747, 0.3994], ["O", 0.4766, 0.807, 0.2884], ["P", 0.198, 0.3862, 0.0135], ["La", 0.1934, 0.458, 0.2972], ["O", 0.1698, 0.5628, 0.8138], ["P", 0.4174, 0.5282, 0.9809], ["O", 0.062, 0.5736, 0.2018], ["P", 0.7476, 0.0391, 0.8998], ["O", 0.839, 0.8294, 0.4133], ["O", 0.2137, 0.3152, 0.9105], ["O", 0.5955, 0.6125, 0.5706], ["P", 0.9777, 0.6558, 0.2554], ["O", 0.1721, 0.3416, 0.1285], ["O", 0.849, 0.4757, 0.629], ["P", 0.9709, 0.4921, 0.6647], ["O", 0.0002, 0.6188, 0.6439], ["O", 0.8305, 0.1689, 0.6303], ["O", 0.6762, 0.9007, 0.2902], ["O", 0.2499, 0.1694, 0.3503], ["O", 0.11, 0.8105, 0.5014], ["O", 0.8019, 0.982, 0.9986], ["O", 0.7401, 0.9471, 0.7947], ["La", 0.6693, 0.2113, 0.4915], ["O", 0.0016, 0.653, 0.9229], ["O", 0.3993, 0.644, 0.6602], ["P", 0.3681, 0.2429, 0.3721], ["O", 0.4282, 0.71, 0.4644], ["O", 0.4918, 0.5741, 0.0889], ["O", 0.6305, 0.7452, 0.1566], ["O", 0.8075, 0.8241, 0.6339], ["O", 0.8924, 0.7101, 0.1758], ["O", 0.0007, 0.8471, 0.003], ["O", 0.2715, 0.7998, 0.3507]]}, "structure_after_r2scan": {"lattice_angstrom": [[11.007, -0.04, -0.863], [-0.04, 11.694, 0.105], [-0.863, 0.105, 12.971]], "sites_fractional": [["La", 0.8082, 0.6674, 0.4959], ["O", 0.2689, 0.8604, 0.6752], ["O", 0.1237, 0.1948, 0.5335], ["O", 0.6023, 0.1069, 0.6427], ["P", 0.772, 0.9606, 0.3909], ["P", 0.9087, 0.2995, 0.3062], ["P", 0.3859, 0.7129, 0.3303], ["P", 0.5341, 0.9979, 0.9015], ["O", 0.6036, 0.2687, 0.1817], ["O", 0.4395, 0.0489, 0.9519], ["O", 0.6936, 0.6032, 0.0338], ["P", 0.9308, 0.1369, 0.7458], ["O", 0.8642, 0.2577, 0.4023], ["O", 0.8349, 0.009, 0.2938], ["O", 0.3602, 0.6096, 0.2669], ["P", 0.66, 0.3623, 0.2441], ["P", 0.4917, 0.6232, 0.5436], ["O", 0.1276, 0.758, 0.8429], ["La", 0.7777, 0.8047, 0.0489], ["O", 0.9507, 0.9975, 0.7368], ["O", 0.6003, 0.8887, 0.9369], ["O", 0.0434, 0.0717, 0.3783], ["O", 0.2121, 0.0628, 0.7037], ["O", 0.3443, 0.3069, 0.512], ["O", 0.4898, 0.1877, 0.4251], ["La", 0.2209, 0.266, 0.7158], ["O", 0.2824, 0.501, 0.0055], ["O", 0.0495, 0.7468, 0.3341], ["P", 0.8526, 0.8979, 0.7329], ["P", 0.5901, 0.5434, 0.0711], ["La", 0.2317, 0.6673, 0.6914], ["O", 0.6569, 0.707, 0.3377], ["O", 0.0624, 0.4297, 0.9398], ["O", 0.4345, 0.5033, 0.5042], ["P", 0.1516, 0.1055, 0.4633], ["P", 0.4315, 0.3949, 0.5827], ["O", 0.0683, 0.393, 0.6183], ["P", 0.605, 0.8057, 0.2727], ["O", 0.0297, 0.3584, 0.3129], ["O", 0.3902, 0.0225, 0.6055], ["P", 0.4886, 0.0897, 0.6887], ["O", 0.5589, 0.3532, 0.6053], ["O", 0.1832, 0.9862, 0.5197], ["O", 0.0118, 0.9973, 0.1904], ["O", 0.6434, 0.3855, 0.3535], ["O", 0.3575, 0.4275, 0.6655], ["P", 0.0136, 0.7419, 0.8886], ["O", 0.652, 0.0923, 0.8987], ["O", 0.896, 0.5957, 0.3561], ["O", 0.6159, 0.4872, 0.1782], ["O", 0.8476, 0.142, 0.839], ["O", 0.5113, 0.4621, 0.9841], ["P", 0.9588, 0.0621, 0.2669], ["O", 0.0478, 0.1905, 0.7887], ["O", 0.9394, 0.4415, 0.756], ["P", 0.2622, 0.98, 0.6362], ["P", 0.0347, 0.5022, 0.8358], ["O", 0.9015, 0.8054, 0.8164], ["O", 0.379, 0.6117, 0.8653], ["O", 0.3255, 0.3139, 0.3183], ["O", 0.4258, 0.1917, 0.7242], ["O", 0.5011, 0.9906, 0.7769], ["O", 0.9242, 0.1891, 0.2329], ["O", 0.807, 0.3721, 0.235], ["O", 0.188, 0.5786, 0.3993], ["O", 0.7493, 0.0537, 0.4606], ["P", 0.1634, 0.7031, 0.4095], ["O", 0.4571, 0.8077, 0.2773], ["P", 0.1989, 0.3811, 0.9855], ["La", 0.189, 0.46, 0.2495], ["O", 0.1535, 0.5208, 0.7976], ["P", 0.3987, 0.5524, 0.9659], ["O", 0.022, 0.5841, 0.2063], ["P", 0.7757, 0.0417, 0.8829], ["O", 0.8424, 0.857, 0.4315], ["O", 0.25, 0.3164, 0.906], ["O", 0.6273, 0.6196, 0.569], ["P", 0.9508, 0.658, 0.2707], ["O", 0.1865, 0.3426, 0.092], ["O", 0.8374, 0.4423, 0.5662], ["P", 0.9606, 0.4657, 0.6281], ["O", 0.9887, 0.5952, 0.6239], ["O", 0.8596, 0.1808, 0.649], ["O", 0.6413, 0.9235, 0.3298], ["O", 0.2644, 0.1355, 0.4061], ["O", 0.1584, 0.7409, 0.5171], ["O", 0.8453, 0.9837, 0.9741], ["O", 0.7489, 0.956, 0.7861], ["La", 0.6995, 0.2458, 0.5123], ["O", 0.967, 0.61, 0.8664], ["O", 0.4206, 0.6692, 0.6221], ["P", 0.3663, 0.2379, 0.4093], ["O", 0.4652, 0.697, 0.439], ["O", 0.4679, 0.623, 0.0634], ["O", 0.6212, 0.8164, 0.1614], ["O", 0.8105, 0.8447, 0.6336], ["O", 0.8654, 0.7396, 0.2057], ["O", 0.9918, 0.7643, 0.9959], ["O", 0.2692, 0.7747, 0.3575]]}, "run_times": ["r²SCAN and HSE06 on the channel's crystal in our DFT code (4 atoms): 11 s on 16 vCPUs (Intel Xeon).", "melt, quench and vibrations of the glass with PET-MAD, 6 runs (99 atoms): 812 to 2,364 s each on 4 vCPUs (AMD EPYC, Intel Xeon).", "r²SCAN relaxation of the glass in our DFT code, 6 runs (99 atoms): 220 to 445 s each on 16 vCPUs (AMD EPYC).", "levels of the glass in our DFT code, once with HSE06 and twice with dielectric-dependent PBE0, 6 runs (99 atoms): 234 to 857 s each on 16 vCPUs (AMD EPYC, Intel Xeon).", "melt and quench of the insulator on the channel with PET-MAD, 10 runs (289 atoms): 645 to 1,765 s each on 16 vCPUs (AMD EPYC, Intel Xeon).", "r²SCAN relaxation of the stack in our DFT code, 10 runs (379 atoms): 532 to 1,893 s each on 16 vCPUs (AMD EPYC, Intel Xeon)."]}